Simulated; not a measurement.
{"formula": "Zn2GaO2N", "space_group": "Cmc2_1", "property": "band gap under pressure", "method": {"name": "r²SCAN, from cells of slightly less and more volume with the shape and atoms relaxed, at 0 K", "program": "dft", "known_error": "In our tests of r²SCAN on nine mostly stiff crystals without moments, the gap's dE/d ln V was on average 1.0 eV from the measured one and its dE/dP 7 meV per GPa, though a soft crystal's error per GPa can be many times that."}, "notes": ["The remaining notes are on the crystal's structure and ground state.", "The gap of an oxide of Zn, Cd, In or tetravalent Sn in r²SCAN is often half the real one."], "structure": {"cell": {"a": 9.607, "b": 5.591, "c": 5.229}, "sites": [["Zn", "8b", 0.1614, 0.1707, 0], ["Ga", "4a", 0, 0.3443, 0.494], ["O", "8b", 0.1602, 0.1729, 0.6117], ["N", "4a", 0, 0.3433, 0.133]], "relaxed_in": "r²SCAN", "starting_structure": "a calculated one from the Alexandria database"}, "values": {"gap_slope_with_pressure_meV_per_GPa": 19.3, "gap_slope_with_log_volume_eV": -3.08, "least_direct_gap_slope_with_log_volume_eV": -3.08, "hydrostatic_bulk_modulus_GPa": 160}, "ground_state": {"method": "r²SCAN", "program": "dft", "energy_above_hull_meV_per_atom": 18, "band_gap_eV": 1.57, "magnetic_order": "none"}, "notes_on_the_results": {"notes": ["With 2% less and more volume (steps of 0.02 in ln V), and the shape and atoms relaxed, the pressure changes by +3.34 and −3.06 GPa, which is a bulk modulus of 160 GPa. Each 1% of volume changes a by 0.35%, b by 0.33% and c by 0.32%.", "The r²SCAN gap changes by +62 meV when squeezed and by −62 meV when stretched, so dE/d ln V is −3.08 eV and dE/dP is 19.3 meV per GPa.", "The gap stays direct, so the least direct gap has nearly the same slope."]}, "run_times": {"this_property": ["r²SCAN relaxation in a fixed cell, 6 runs (12 atoms, 256 k-points): from 15 s (2 steps) to 38 s (6 steps) on 16 vCPUs (AMD EPYC), summing to 2.6 min.", "r²SCAN single point with band energies, 3 runs (12 atoms, 72 k-points): from 12 s (bands at 32 k-points) to 14 s (bands at 50 k-points) on 4 vCPUs (AMD EPYC), summing to 38 s.", "Together these used 44 vCPU-minutes."]}}